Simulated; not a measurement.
{"formula": "YCu2", "space_group": "Imma", "property": "relaxed structure and ground state", "method": {"name": "r²SCAN0", "program": "dft", "in_general": "The crystal is relaxed with density functional theory in a plane-wave PAW code, using r²SCAN0, a hybrid of r²SCAN with a quarter of exact exchange, with spin. DFT starts from a learned potential's guess (PET-MAD or PET-OMat) where that lies near the starting structure, and from the starting structure too where the guess goes far. A few collinear magnetic orders are tried wherever a moment survives, and the relaxation keeps the starting symmetry unless such an order lowers it. All this is at 0 K, for perfectly ordered crystals, without zero-point energy, spin–orbit coupling, a Hubbard U or long-range dispersion forces. Here r²SCAN relaxes each crystal first and searches its magnetic orders. r²SCAN0 then relaxes it again on a coarser k-mesh, and its energy is corrected to the usual mesh by the change that r²SCAN shows between the two. In HSE06, where we tested it, that leaves an error of about 2 meV per atom in an insulator, and up to 20 in a metal. Where both functionals give a crystal no moments and a gap of over 0.15 eV, and r²SCAN shows that the coarser mesh displaces its structure, that is corrected in the same way."}, "notes": ["r²SCAN0 began from r²SCAN's result, and ran on a coarser k-mesh. Its energy is corrected to the usual mesh by the change that r²SCAN shows between the two, which in a metal leaves it uncertain by 5 to 20 meV per atom."], "values": {"volume_Å3_per_atom": 17.96, "density_g_per_cm3": 6.66, "formation_energy_eV_per_atom": -0.198, "band_gap_eV": 0.0, "magnetic_order": "none"}, "structure": {"cell": {"a": 4.29, "b": 6.854, "c": 7.329}, "sites": [["Y", "4e", 0, 0.25, 0.0433], ["Cu", "8h", 0, 0.052, 0.665]], "relaxed_in": "r²SCAN0", "starting_structure": "a measured one from the Crystallography Open Database", "before_relaxation": {"space_group": "Imma", "cell": {"a": 4.308, "b": 6.891, "c": 7.303}, "sites": [["Y", "4e", 0, 0.25, 0.046], ["Cu", "8h", 0, 0.052, 0.662]]}}, "measured": ["Measured at an unlisted temperature: a = 4.308 Å, b = 6.891 Å and c = 7.303 Å (Kejriwal and Ryba, Acta Crystallographica 16, 853, 1963; COD 2310298). The relaxed volume is 0.6% smaller. In the measured cell, the relaxed fractional coordinates put every atom within 0.03 Å of its measured place."], "notes_on_the_results": {"notes": ["Relaxed YCu₂: space group Imma, 6 atoms in the primitive cell, 17.96 Å³ per atom, 6.66 g/cm³", "Neighbours: Y has 12 Cu at 2.96 to 3.11 Å and 2 Y at 3.49 Å. Cu has 4 Cu (2 at 2.48, 1 at 2.52 and 1 at 2.71 Å) and 6 Y at 2.96 to 3.11 Å.", "Formation energy: −0.198 eV per atom, from hcp Y (space group P6_3/mmc, antiferromagnetic in the lowest state that our search found in r²SCAN0, unlike the real metal) and fcc Cu (space group Fm-3m).", "Magnetism: no moments. No lower state with moments came from a search in r²SCAN.", "r²SCAN had relaxed the crystal to 17.65 Å³ per atom.", "Band gap (r²SCAN0): none, so it is a metal."]}, "run_times": {"this_calculation": ["r²SCAN single point, 12 runs: from 6 s (6 atoms, 144 k-points) to 84 s (12 atoms, 160 k-points, spin-polarised, light settings) on 4 vCPUs, summing to 6.0 min.", "r²SCAN single point, 2 runs (12 atoms, 180 k-points, spin-polarised, light settings): 21 to 22 s each on 16 vCPUs (Intel Xeon).", "r²SCAN relaxation (6 atoms, 360 k-points, 7 steps): 85 s on 4 vCPUs (Intel Xeon).", "r²SCAN relaxation (6 atoms, 864 k-points, 6 steps): 63 s on 16 vCPUs (Intel Xeon).", "r²SCAN0 relaxation (6 atoms, 144 k-points, 5 steps): 4.8 min on 16 vCPUs (Intel Xeon).", "Together these used 2.2 vCPU-hours."]}}